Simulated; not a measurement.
{"formula": "Sc2CoIn8", "space_group": "P4/mmm", "property": "orbital make-up of the electronic states", "method": {"name": "r²SCAN, with Löwdin's projections of the states", "program": "our DFT code", "known_error": "In our tests on 61 crystals, our DFT code and VASP agreed within 0.05 eV on a centre and 1 point on a share nine times in ten, but another choice of orbitals often changes a share by 10 to 60% of itself, and typically moves a centre by 0.1 eV, or by 0.3 for an early metal's d and 0.7 for a metal's p."}, "notes": ["Our DFT code projects the states on free atoms' orbitals, made orthogonal by Löwdin's method, and our own script averages over energy, so counts and shares are approximate.", "A shell's centre is the mean energy of the middle 80% of its filled states, over all its element's atoms, and its marks are the means around their 10% and 90% points. Its count includes its share of the bonds, so a formally empty shell has one too.", "Energies are from the Fermi level, and states are counted down to −12 eV, or −17 for Sc 3d, In 5s and In 5p. A shell may have gaps between its marks, so its centre is a mean and needn't be a level. Weight in a distant band can pull a mark far out, and the centre too.", "Densities of states are of both spins, and are converged to about 5%, except beside narrow peaks and in dips. Those at the Fermi level are averaged over about 0.1 eV, so beside a steep edge they take in its tail.", "The rest of the states lies in shells that aren't named, such as most elements' outer s, or in no orbital, as between the atoms. Most metals' empty p shells aren't projected on, so their neighbours' counts and shares take in part of that weight.", "The d shell of Sc is wide enough to take in part of the neighbours' states, so its weight in the filled states and at the Fermi level can be too high.", "These states are calculated without spin–orbit coupling, which would split In 5p."], "structure": {"cell": {"a": 4.476, "c": 11.829}, "sites": [["Sc", "2g", 0, 0, 0.3084], ["Co", "1a", 0, 0, 0], ["In", "2e", 0, 0.5, 0.5], ["In", "2h", 0.5, 0.5, 0.3084], ["In", "4i", 0, 0.5, 0.1224]], "relaxed_in": "r²SCAN", "starting_structure": "a calculated one from the Alexandria database"}, "values": {"filled_shells": {"Sc 3d": {"electrons_per_atom": 2.0, "centre_eV": -1.85, "lower_mark_eV": -5.3, "upper_mark_eV": -0.4}, "Co 3d": {"electrons_per_atom": 8.1, "centre_eV": -1.39, "lower_mark_eV": -2.6, "upper_mark_eV": -0.6}, "In 5s": {"electrons_per_atom": 1.1, "centre_eV": -5.91, "lower_mark_eV": -9.2, "upper_mark_eV": -2.2}, "In 5p": {"electrons_per_atom": 2.1, "centre_eV": -3.6, "lower_mark_eV": -7.9, "upper_mark_eV": -0.9}}, "states_at_the_fermi_level_per_eV_per_atom": 0.39, "mean_states_per_eV_per_atom_in_ranges_from_the_fermi_level": {"−1.5 to 0 eV": 0.66, "−0.3 to 0 eV": 0.35, "0 to 0.3 eV": 0.43, "0 to 1.5 eV": 0.56}, "shares_at_the_fermi_level_percent": {"In 5p": 37, "Sc 3d": 28, "Co 3d": 20, "In 5s": 11, "the rest": 4}, "states_at_the_fermi_level_per_eV_per_atom_of_its_element": {"Sc 3d": 0.59, "Co 3d": 0.86, "In 5s": 0.06, "In 5p": 0.2}}, "ground_state": {"method": "r²SCAN", "program": "our DFT code", "energy_above_hull_meV_per_atom": 0, "magnetic_order": "none"}, "notes_on_the_results": {"notes": ["Within 1.5 eV of the Fermi level the density of states, per eV and atom and averaged over about 0.1 eV, is highest (1.08) at −1.10 eV. It stays above half of that from −2.43 to −0.68 eV, which reaches beyond those 1.5 eV. Within 1.5 eV of the Fermi level it is lowest (0.34) at −0.15 eV."]}, "run_times": {"this_property": ["Our DFT code, r²SCAN single point with density of states (11 atoms, 192 k-points, 1,350-point k-mesh for the density of states): 23 s on 16 vCPUs (AMD EPYC)."]}}